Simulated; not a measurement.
{"material": "Pm-3m BaZrO₃(100) on P6₃/mmc Ru(10-10)", "what": "A dielectric film's permittivity, and the inverse capacitance of its ideal interface, calculated in r²SCAN+rVV10", "check_against_measurements": "The interface capacitance from this method failed its check against measurements, so it is only an ideal, abrupt interface's and shouldn't be taken for a real device's. On six measured capacitors it did worse than guessing, being about 60 m²/F too low for two of amorphous Al₂O₃, for which sapphire stood in, and from 7 too low to 9 too high for the others. The permittivities were far better than guessing, but also missed the bars that were set beforehand: the static one through a few crystals with soft modes, and the electronic one narrowly.", "cell": {"method": "Both lattices are from r²SCAN+rVV10 in VASP, and the electrode is strained to fit the film. This is the pair's smallest fit, whose faces needn't be those that would grow. The learned potential PET-MAD, with D3's dispersion, relaxed 32 placings and chose the endings and how the two lie. r²SCAN+rVV10 in our DFT code then relaxed the stack to 0.01 eV/Å, within any symmetry that it nearly had, and with the electrode's last 3 Å held where that potential left it. The DFT runs have no spin. It wasn't searched for unstable modes, and nothing tests whether the two would react.", "film": {"bulk_lattice_lengths_A": [4.195, 4.195, 4.195], "atoms": 60, "thickness_between_outer_atoms_A": 23.2, "plane_at_the_interface_before_relaxing": "2 Zr and 4 O"}, "electrode": {"bulk_lattice_lengths_A": [2.699, 2.699, 4.267], "atoms": 30, "thickness_between_outer_atoms_A": 9.9, "plane_at_the_interface_before_relaxing": "3 Ru", "strain_in_the_plane": "+3.6% and −1.7%"}, "shortest_distance_across": "2.16 Å, from the electrode's Ru to the film's O"}, "definitions": "The permittivity is along the film's normal. For a film of thickness t, 1/C per area is t/(ε ε₀) plus this one interface's inverse capacitance, and a capacitor's other interface adds its own. t counts from where the film would begin if all its atoms had the density of its middle, and each Å by which that plane is moved into the film adds 11.29/ε m²/F. A negative value only means that the film acts thinner than t. The added oxide thickness is the same quantity in Å of SiO₂. The electrode's imperfect screening is included. A small part of that, the Fermi level's rise within its bands, was worked out from its levels outside the program. Here t counts from 0.67 Å above the electrode's highest atom. Our DFT code's own output counts t from the input's dielectric_boundary, midway between the two sides, and lacks that small part, so it prints another value.", "with_relaxed_ions": {"method": "r²SCAN+rVV10, on 6×3 k-points with 0.15 eV of Gaussian smearing. A charged sheet over the film draws in 3×10¹² electrons per cm², and the values come from a straight line through the potential's change in the film. The ions relax in its field, at 0 K, with the film free along its normal and in shear but clamped in its plane. Constant forces cancel those that the first relaxation left.", "program": "Our DFT code (PAW, 500 eV)", "known_error": "The permittivity was a median of 4% from measurements at room temperature, on 39 crystals, but four of the five measured above 30 came out 18 to 110% too high. The inverse capacitance failed its check, and in trials on about 40 stacks a thicker film, a tighter relaxation or an electrode's finer k-mesh moved it by up to 0.8 m²/F, but for one that then fell into another structure. Along one direction, this crystal's permittivity was 37% too high in a stack and 42% in the bulk.", "warnings": ["Some of these results are doubtful; see the notes after them."], "errors_from_the_lines_bend_and_any_leak_alone": {"permittivity": 0.9, "inverse_capacitance_m2_per_F": 0.05}, "static_permittivity": 49.1, "inverse_interface_capacitance_m2_per_F": 0.7, "added_oxide_thickness_A": 0.2, "notes_on_the_results": {"warnings": ["The gate stack's results may be inaccurate because the permittivity varies by 1.8% near the middle of the film. Use a thicker film of one material.", "So high a permittivity rests on a soft mode, and is very sensitive to the lattice and the temperature."]}}, "with_frozen_ions": {"method": "r²SCAN+rVV10, on 6×3 k-points with 0.15 eV of Gaussian smearing. A charged sheet over the film draws in 3×10¹² electrons per cm², and the values come from a straight line through the potential's change in the film. The ions are frozen.", "program": "Our DFT code (PAW, 500 eV)", "known_error": "The permittivity was 5% too high on average, against 36 measured crystals. This inverse capacitance wasn't compared with measurements. A k-mesh twice as fine moved it by up to 0.3 m²/F on ten electrodes. VASP repeated it within 0.5 on five of the six stacks that had a value in both codes.", "errors_from_the_lines_bend_and_any_leak_alone": {"permittivity": 0.02, "inverse_capacitance_m2_per_F": 0.1}, "electronic_permittivity": 4.52, "inverse_interface_capacitance_m2_per_F": -2.3, "added_oxide_thickness_A": -0.8}, "bulk_crystal": {"method": "The dielectric response of the film's bulk crystal in r²SCAN+rVV10, along the film's normal, at 0 K and in a fixed cell", "program": "our DFT code", "known_error": "Against measurements, the electronic value was 5% too high on average (41 crystals). The static one was a median of 5% off (43), but up to 60% too high where a mode is soft, and over three times too high in rutile.", "pressure_at_this_lattice_GPa": -0.2, "static_permittivity": 50.1, "electronic_permittivity": 4.51}, "structure": {"about": "As relaxed above. The first 60 atoms are the film's.", "cell_in_the_plane_A": [[4.195, 0.0], [0.0, 8.389]], "symbols": "Ba O Zr O O Ba O Zr O O Ba O Zr O O Ba O Zr O O Ba O Zr O O Ba O Zr O O Ba O Zr O O Ba O Zr O O Ba O Zr O O Ba O Zr O O Ba O Zr O O Ba O Zr O O Ru Ru Ru Ru Ru Ru Ru Ru Ru Ru Ru Ru Ru Ru Ru Ru Ru Ru Ru Ru Ru Ru Ru Ru Ru Ru Ru Ru Ru Ru", "positions_A": "0.04 0.01 40.75; 2.14 2.10 40.89; 2.14 2.10 38.85; 4.23 2.10 38.82; 2.14 8.40 38.82; 0.04 8.40 36.68; 2.14 2.11 36.71; 2.14 2.10 34.62; 0.04 2.10 34.61; 2.14 0.01 34.62; 0.04 0.01 32.51; 2.14 2.09 32.52; 2.14 2.10 30.42; 0.04 2.10 30.42; 2.14 0.01 30.41; 0.04 0.01 28.33; 2.14 2.13 28.32; 2.14 2.10 26.23; 0.04 2.10 26.23; 2.14 0.01 26.27; 0.04 0.01 24.13; 2.14 2.04 24.13; 2.14 2.12 22.04; 0.04 2.11 22.04; 2.13 0.01 21.96; 4.22 0.01 19.99; 2.14 2.33 19.94; 2.14 2.01 17.87; 4.20 1.90 17.94; 2.10 0.01 18.32; 0.04 4.20 40.75; 2.14 6.30 40.89; 2.14 6.30 38.85; 4.23 6.30 38.82; 2.14 4.20 38.83; 0.04 4.20 36.68; 2.14 6.29 36.71; 2.14 6.30 34.62; 0.04 6.30 34.61; 2.14 4.20 34.61; 0.04 4.20 32.51; 2.14 6.31 32.52; 2.14 6.30 30.42; 0.04 6.30 30.42; 2.14 4.20 30.44; 0.04 4.20 28.32; 2.14 6.27 28.32; 2.14 6.30 26.23; 0.04 6.30 26.23; 2.14 4.20 26.19; 0.04 4.20 24.14; 2.14 6.36 24.13; 2.14 6.29 22.04; 4.23 6.29 22.04; 2.12 4.20 22.18; 0.07 4.20 19.96; 2.14 6.07 19.94; 2.14 6.39 17.87; 4.20 6.50 17.94; 1.65 4.20 17.68; 2.37 2.80 6.00; 0.27 1.40 6.65; 2.37 1.40 8.18; 0.27 0.01 8.93; 2.37 2.80 10.51; 0.27 1.41 11.27; 2.36 1.40 12.87; 0.26 0.01 13.63; 2.39 2.83 15.05; 0.22 1.44 15.84; 2.37 5.60 6.00; 0.27 4.20 6.65; 2.37 4.20 8.18; 0.27 2.80 8.93; 2.37 5.60 10.51; 0.28 4.20 11.24; 2.38 4.20 12.81; 0.28 2.81 13.60; 2.39 5.57 15.05; 0.37 4.20 15.94; 2.37 0.01 6.00; 0.27 7.00 6.65; 2.37 7.00 8.18; 0.27 5.60 8.93; 2.37 0.01 10.52; 0.27 7.00 11.27; 2.36 7.00 12.87; 0.28 5.59 13.60; 2.33 0.01 15.15; 0.22 6.96 15.84"}, "run_times": ["structure search with the learned potential PET-MAD and D3 (90 atoms): 203 s on 16 vCPUs (AMD EPYC).", "r²SCAN+rVV10 relaxation of the stack in our DFT code (90 atoms): 264 s on 16 vCPUs (AMD EPYC).", "r²SCAN+rVV10 gating of the stack with frozen ions in our DFT code (90 atoms): 445 s on 16 vCPUs (AMD EPYC).", "r²SCAN+rVV10 gating of the stack with relaxed ions in our DFT code (90 atoms): 1,263 s on 32 vCPUs (AMD EPYC).", "r²SCAN+rVV10 dielectric response of the bulk crystal in our DFT code (5 atoms): 16 s on 16 vCPUs (AMD EPYC)."]}